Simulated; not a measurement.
{"formula": "Cu2O(SeO4)", "space_group": "C2/m", "property": "band gap and magnetic moments under pressure", "method": {"name": "r²SCAN, from cells of slightly less and more volume with the shape and atoms relaxed, at 0 K", "program": "dft", "known_error": "In our tests of r²SCAN on nine mostly stiff crystals without moments, the gap's dE/d ln V was on average 1.0 eV from the measured one and its dE/dP 7 meV per GPa, though a soft crystal's error per GPa can be many times that, and those tests say nothing of a magnet's slopes."}, "notes": ["The remaining notes are on the crystal's structure and ground state.", "r²SCAN can choose the wrong magnetic order, or give one to a crystal that really has none."], "caution": "Some of these results are doubtful; see the notes after them.", "structure": {"cell": {"a": 9.449, "b": 6.396, "c": 7.875, "beta": 121.89}, "sites": [["Cu", "4e", 0.25, 0.25, 0], ["Cu", "4i", 0.0653, 0, 0.2088], ["Se", "4i", 0.4008, 0, 0.6836], ["O", "4i", 0.1528, 0, 0.0258], ["O", "4i", 0.2878, 0, 0.4387], ["O", "4i", 0.2982, 0, 0.7972], ["O", "8j", 0.0232, 0.2886, 0.749]], "relaxed_in": "r²SCAN", "starting_structure": "a calculated one from the Open Quantum Materials Database"}, "values": {"gap_slope_with_pressure_meV_per_GPa": null, "gap_slope_with_log_volume_eV": null, "least_direct_gap_slope_with_log_volume_eV": -1.18, "log_moment_slope_with_log_volume": 0.07, "hydrostatic_bulk_modulus_GPa": 66.1}, "ground_state": {"method": "r²SCAN", "program": "dft", "energy_above_hull_meV_per_atom": 18, "band_gap_eV": 1.07, "magnetic_order": "antiferromagnetic"}, "notes_on_the_results": {"notes": ["With 2% less and more volume (steps of 0.02 in ln V), and the shape and atoms relaxed, in the same magnetic order, the pressure changes by +1.38 and −1.26 GPa, which is a bulk modulus of 66.1 GPa. Each 1% of volume changes a by 0.33%, b by 0.36% and c by 0.63%, and the angles too.", "The r²SCAN gap changes by +13 meV when squeezed and by −27 meV when stretched. Those make no single slope. The squeezed side alone gives a dE/d ln V of −0.67 eV and the stretched side −1.34, and neither counts as a result.", "The least direct gap changes by +21 meV when squeezed and by −26 meV when stretched, so its dE/d ln V is −1.18 eV and its dE/dP is 17.8 meV per GPa.", "The integral of the spin density's size, which is 0.22 μB per atom, changes by −0.15% when squeezed and by +0.14% when stretched, so d ln m/d ln V is 0.07.", "The remaining notes are on the crystal's structure and ground state.", "In rougher runs, whose k-points may differ, another magnetic order lies only 1.6 meV per Cu above the one that is given, and has a gap in r²SCAN that is about 0.3 eV narrower.", "In its magnetic order, a distortion shifts atoms by up to 0.02 Å, which is averaged out in the structure that is given.", "Without a U, the gap in r²SCAN of a compound with moments on an open d shell can be several times too narrow."]}, "run_times": {"this_property": ["r²SCAN relaxation in a fixed cell, 9 runs (32 atoms, 100 k-points, spin-polarised): from 97 s (2 steps) to 3.4 min (6 steps) on 16 vCPUs (AMD EPYC), summing to 22 min.", "r²SCAN single point with band energies, 3 runs (32 atoms, 100 k-points, bands at 40 k-points, spin-polarised): 59 to 75 s each on 16 vCPUs (AMD EPYC), summing to 3.2 min.", "Together these used 6.8 vCPU-hours."]}}